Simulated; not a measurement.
{"formula": "OsGa3", "space_group": "P4_2/mnm", "property": "point defect", "of": {"defect": "Ge on Ga's site", "site": ["Ga", "8j", 0.3456, 0.3456, 0.266]}, "method": {"name": "HSE06 supercell at one k-point, with the atoms held where r²SCAN left them after a search in PBEsol, and corrected for its size", "program": "VASP 6.6.1, with our DFT code for the band gap and the permittivities, and pydefect 0.10.1 for the correction"}, "notes": ["Charges from +1 to −1 were calculated, in a supercell of 64 atoms whose images lie 11.4 Å apart. There, at one mean-value k-point, away from Γ, VASP relaxed twelve defect structures with PBEsol, and then, with r²SCAN, the best at each charge that the defect held. A relaxation stops, often at its first step in the second functional, once it is predicted to gain under 4 meV more in the first or 8 meV in the second, and that gain is counted. One that runs out of steps may have up to 50 meV left. The size correction (after Kumagai and Oba) uses a static permittivity of 27 to 31 by axis. Of two sites it is on the one that is lowest at a charge of +1, by 0.10 eV in PBEsol. Its other charges were started only there, and on another site its levels may differ.", "VASP then ran HSE06 on three of the defect's structures and on the perfect cell, with the atoms held. Those are the states that were stable in r²SCAN or might become so, and the hybrid hasn't tested any other charge. The valence-band top is the perfect cell's highest level, moved by r²SCAN's step from its k-point to the true top, and the gap of 1.1 eV is HSE06's by our DFT code. These values leave out spin–orbit coupling, which hardly changes the ground state's gap.", "Only the nearest neighbours are listed, so longer bonds may be left out.", "A shallow level's depth isn't the hybrid's own, since the model takes its mass and permittivity from the study in r²SCAN.", "The remaining notes are on the crystal's structure and ground state.", "In an intermetallic compound, boride, carbide or silicide of a transition metal, the gap in r²SCAN can be too wide as well as too narrow."], "caution": "Some of these results are doubtful; see the notes after them.", "structure": {"cell": {"a": 6.483, "c": 6.788}, "sites": [["Os", "4f", 0.161, 0.161, 0], ["Ga", "4c", 0, 0.5, 0], ["Ga", "8j", 0.3456, 0.3456, 0.266]], "relaxed_in": "r²SCAN", "starting_structure": "a calculated one from the Materials Project"}, "values": {"host_band_gap_eV": 1.15, "stable_charges": [1, 0], "transition_levels": [{"charges": "+1/0", "above_valence_band_eV": 1.14, "below_conduction_band_eV": 0.01, "kind": "shallow donor"}]}, "ground_state": {"method": "r²SCAN", "program": "our DFT code", "energy_above_hull_meV_per_atom": 0, "magnetic_order": "none"}, "notes_on_the_results": {"notes": ["As the Fermi level rises through the gap, the defect's charge goes from +1 to 0. (+1/0) is shallow: no deeper state of its electron was found, and a hydrogen-like model with a calculated band mass of 0.6 free-electron masses binds it by roughly 0.01 eV. No negative state was found to be stable in the gap (though the crossing (+1/−1) lies only 0.03 eV inside the conduction band).", "Counting from the valence-band top, the study from r²SCAN's energies, in the same gap, has (+1/0) shallow, about 0.01 eV from the conduction-band bottom by a hydrogen-like model.", "At a charge of +1, it has 3 Os at 2.43 to 2.53 Å and 3 Ga at 2.85 to 2.95 Å, where Ga had 3 Os at 2.47 to 2.59 Å and 3 Ga at 2.83 to 2.92 Å.", "This method can miss carriers that trap themselves on low-spin Co in its oxides, so it may miss one on Os here, and a shallow level may in truth be deep. At a charge of −1 the extra electrons spread widely from each of the search's usual starting structures that settled in PBEsol, whose conduction band lies too low. A DX centre isn't ruled out."], "on_the_method": {"known_error": "Twenty donors' levels were 0.13 eV from measured ones on average, but the eight deeper than 0.1 eV were 0.3 off and the worst 1.2."}}, "run_times": {"this_property": ["Our DFT code, r²SCAN single point (16 atoms, 36 k-points): 8 s on 4 vCPUs (AMD EPYC).", "Our DFT code, HSE06 single point with band energies (16 atoms, 54 k-points, bands at 4 k-points): 3.7 min on 16 vCPUs (Intel Xeon).", "Our DFT code, r²SCAN single point with band energies (16 atoms, 5×5×5 k-mesh, bands at 4 k-points): 21 s on 4 vCPUs (Intel Xeon).", "Our DFT code, r²SCAN DFPT Γ-point phonons, permittivity and Born charges with their ground state (16 atoms, 5×5×5 k-mesh, further k-points of its own for the field's response): 2.9 min on 16 vCPUs (Intel Xeon).", "pydefect, finite-size charge corrections, 13 runs: 1 to 3 s each on 4 vCPUs (AMD EPYC), summing to 25 s.", "Its runs, timed or not, include those on the perfect crystal, and the semilocal search for the defect's structures."]}}